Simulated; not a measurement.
{"formula": "Cr(HSeO3)(SeO3)·2H2O", "space_group": "Pc", "property": "Bader charges", "method": {"name": "r²SCAN+U+rVV10 (U = 1 eV on Cr), with Bader's analysis of the density", "program": "our DFT code", "known_error": "In our tests on over 100 crystals, our DFT code's and VASP's mean charges of an element differed by 0.01 e in the median, and by about 0.3 e at most, in perchlorates, where our DFT code's match a calculation with all the electrons."}, "notes": ["Sites are numbered by element in the order of the structure's list, and are given only where an element's atoms differ by 0.05 e or more.", "A Bader charge is not an oxidation state: in a salt it's usually smaller, and in an alloy it also counts how the atoms share the space.", "Our own script averages the atoms' charges, and gives any maximum of the density on a bond between two like atoms of a non-metal or metalloid to those atoms.", "The remaining notes are on the crystal's structure and ground state.", "In our tests on oxides, the gap in r²SCAN with a U missed measured ones by 0.5 eV on average, and was about as often too wide as too narrow.", "r²SCAN+U+rVV10 can choose the wrong magnetic order, or give one to a crystal that really has none."], "caution": "The crystal's structure or ground state is in some doubt; see the notes after the results.", "structure": {"cell": {"a": 7.322, "b": 6.557, "c": 8.83, "beta": 126.93}, "sites": [["Cr", "2a", 0, 0.2473, 0], ["H", "2a", 0.3056, 0.4779, 0.7089], ["H", "2a", 0.299, 0.4833, 0.0288], ["H", "2a", 0.498, 0.2805, 0.9903], ["H", "2a", 0.6891, 0.0219, 0.9634], ["H", "2a", 0.6883, 0.0178, 0.2843], ["Se", "2a", 0.2696, 0.0554, 0.4188], ["Se", "2a", 0.7415, 0.438, 0.587], ["O", "2a", 0.0869, 0.1477, 0.8437], ["O", "2a", 0.2035, 0.4921, 0.0721], ["O", "2a", 0.2532, 0.1, 0.2204], ["O", "2a", 0.4717, 0.4342, 0.9494], ["O", "2a", 0.5295, 0.0643, 0.0472], ["O", "2a", 0.7448, 0.3997, 0.7776], ["O", "2a", 0.7884, 0.0101, 0.9227], ["O", "2a", 0.9166, 0.3591, 0.1579]], "relaxed_in": "r²SCAN+U+rVV10 (U = 1 eV on Cr)", "starting_structure": "a guess, made by putting other elements into another crystal's structure, and relaxing or resizing it with learned potentials"}, "values": {"mean_charges_e": {"Cr": 1.94, "H": 0.65, "Se": 2.1, "O": -1.17}, "charges_of_unlike_sites_e": {"O1": -1.14, "O2": -1.24, "O3": -1.14, "O4": -1.18, "O5": -1.16, "O6": -1.14, "O7": -1.25, "O8": -1.12}, "mean_basin_volumes_Å3": {"Cr": 7.6, "H": 1.5, "Se": 15.7, "O": 15.3}}, "ground_state": {"method": "r²SCAN+U+rVV10", "program": "our DFT code", "energy_above_hull_meV_per_atom": 0, "magnetic_order": "ferromagnetic", "kind_of_order_is_decided_in_this_method": false}, "notes_on_the_results": {"notes": ["The remaining notes are on the crystal's structure and ground state.", "The magnetic order is undecided, since the lowest states are too close to rank with confidence.", "The gap depends on the order: in r²SCAN+U+rVV10 and on the same k-points, another state, with opposed spins and no net moment, has a gap that is 0.06 eV wider."]}, "run_times": {"this_property": ["Our DFT code, r²SCAN+U+rVV10 single point with Bader charges (32 atoms, 192 k-points, spin-polarised): 2.8 min on 16 vCPUs (Intel Xeon)."]}}